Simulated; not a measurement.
{"formula": "LiZr2(AsO4)3", "space_group": "R-3c", "property": "band gap", "method": {"name": "HSE06, without phonons or spin–orbit coupling, but for the values that name the coupling", "program": "dft", "known_error": "In our tests on crystals other than halides to which it gave 4 to 6 eV, HSE06 missed 14 measured band gaps by 0.4 eV on average, nearly always too narrow, and 28 edges of absorption by as much, either way."}, "notes": ["The remaining notes are on the crystal's structure and ground state.", "A real form can lie above another if it is made at high pressure or temperature. DFT can also misrank two forms, as r²SCAN puts rutile above anatase, and hcp Co above bcc."], "caution": "The crystal's structure or ground state is in some doubt; see the notes after the results.", "values": {"band_gap_eV": 5.87, "gap_type": "direct", "valence_top_at": "Γ", "conduction_bottom_at": "Γ", "least_direct_gap_eV": 5.87, "band_gap_with_spin_orbit_eV": 5.87}, "structure": {"cell": {"a": 9.205, "c": 22.167}, "sites": [["Li", "6b", 0, 0, 0], ["Zr", "12c", 0, 0, 0.1404], ["As", "18e", 0.2947, 0, 0.25], ["O", "36f", 0.0038, 0.1902, 0.3113], ["O", "36f", 0.0186, 0.1809, 0.9229]], "relaxed_in": "r²SCAN", "starting_structure": "a calculated one from the Materials Project"}, "ground_state": {"method": "r²SCAN", "program": "dft", "energy_above_hull_meV_per_atom": 16, "band_gap_eV": 4.63, "magnetic_order": "none"}, "notes_on_the_results": {"notes": ["Spin–orbit coupling doesn't change the gap in r²SCAN on this structure, and so is taken not to change HSE06's.", "The remaining notes are on the crystal's structure and ground state.", "The crystal lies 16 meV per atom above another structure of this formula, one from the Materials Project in space group P2_1/c."]}, "run_times": {"this_property": ["HSE06 single point (36 atoms, 2×2×2 k-mesh): 15 s on 16 vCPUs (AMD EPYC).", "r²SCAN+SOC single point with band energies (36 atoms, 16 k-points, with a search for the band edges over many further k-points): 19 s on 16 vCPUs (AMD EPYC).", "Together these used 9.1 vCPU-minutes.", "Of these, the runs added for a study of the band edges with spin–orbit coupling (methods run: r²SCAN+SOC) used 5.1 vCPU-minutes.", "A calculation may also rest on runs that weren't added for it."]}}